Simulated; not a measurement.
{"formula": "Ta2Se3", "space_group": "P2_1/m", "property": "Raman spectrum", "method": {"name": "harmonic modes at Γ, from force constants by perturbation theory in r²SCAN", "program": "The DFT code, with our own scripts for the modes and their symmetries", "known_error": "In our tests on 8 metals, half of 23 measured Raman lines were met within 2.1%, but three were 13 to 15% off."}, "notes": ["Only a few kinds of bond are examined in naming a mode's motion, so it may also stretch others.", "The lines' areas aren't calculated.", "The k-points can move a metal's low modes far: in our tests a denser mesh raised one by half in one metal, and made a large imaginary one real in another.", "Wavevectors q are in the reciprocal axes of the conventional cell.", "The values leave out spin–orbit coupling.", "The remaining notes are on the crystal's structure and ground state.", "A real form can lie above another if it is made at high pressure or temperature. DFT can also misrank two forms, as r²SCAN puts rutile above anatase, and hcp Co above bcc."], "caution": "Some of these results are doubtful; see the notes after them.", "values": {"lines_allowed_by_symmetry": 15, "strongest_line_cm-1": null, "strongest_line_percent_of_area": null, "strongest_line_efficiency_1e-9_per_cm_per_sr": null, "total_efficiency_1e-9_per_cm_per_sr": null, "lines": [{"frequency_cm-1": 72, "symmetry": "Bg", "kinetic_energy_and_motion": "Ta 70%, Se 30%"}, {"frequency_cm-1": 82, "symmetry": "Ag", "kinetic_energy_and_motion": "Se 53%, Ta 47%"}, {"frequency_cm-1": 94, "symmetry": "Bg", "kinetic_energy_and_motion": "Ta 74%, Se 26%"}, {"frequency_cm-1": 103, "symmetry": "Ag", "kinetic_energy_and_motion": "Ta 58%, Se 42%"}, {"frequency_cm-1": 107, "symmetry": "Ag", "kinetic_energy_and_motion": "Ta 69%, Se 31%"}, {"frequency_cm-1": 127, "symmetry": "Ag", "kinetic_energy_and_motion": "Ta 57%, Se 43%"}, {"frequency_cm-1": 155, "symmetry": "Bg", "kinetic_energy_and_motion": "Se 91%; stretches Ta–Se"}, {"frequency_cm-1": 174, "symmetry": "Ag", "kinetic_energy_and_motion": "Se 93%; stretches Ta–Se"}, {"frequency_cm-1": 177, "symmetry": "Bg", "kinetic_energy_and_motion": "Se 81%, Ta 19%"}, {"frequency_cm-1": 191, "symmetry": "Bg", "kinetic_energy_and_motion": "Se 72%, Ta 28%; stretches Ta–Se"}, {"frequency_cm-1": 192, "symmetry": "Ag", "kinetic_energy_and_motion": "Se 77%, Ta 23%"}, {"frequency_cm-1": 205, "symmetry": "Ag", "kinetic_energy_and_motion": "Ta 53%, Se 47%; stretches Ta–Se"}, {"frequency_cm-1": 217, "symmetry": "Ag", "kinetic_energy_and_motion": "Se 50%, Ta 50%; stretches Ta–Se"}, {"frequency_cm-1": 246, "symmetry": "Ag", "kinetic_energy_and_motion": "Se 81%, Ta 19%; stretches Ta–Se"}, {"frequency_cm-1": 262, "symmetry": "Ag", "kinetic_energy_and_motion": "Se 83%, Ta 17%; stretches Ta–Se"}], "optical_modes_by_where_symmetry_allows_them": {"Raman": "10Ag + 5Bg", "infrared": "4Au + 8Bu"}}, "structure": {"cell": {"a": 6.608, "b": 3.427, "c": 9.282, "beta": 104.54}, "sites": [["Ta", "2e", 0.1141, 0.25, 0.1331], ["Ta", "2e", 0.3245, 0.25, 0.5008], ["Se", "2e", 0.5251, 0.25, 0.2953], ["Se", "2e", 0.729, 0.25, 0.0125], ["Se", "2e", 0.9666, 0.25, 0.6579]], "relaxed_in": "r²SCAN", "starting_structure": "a calculated one from the Materials Project"}, "ground_state": {"method": "r²SCAN", "program": "dft", "energy_above_hull_meV_per_atom": 19, "magnetic_order": "none"}, "notes_on_the_results": {"notes": ["In r²SCAN the crystal has no gap, so any laser would be in resonance.", "Its harmonic spectrum, by frozen waves, has a mode of 32i cm⁻¹ at q = (1/2, 1/2, 0), so the crystal may distort at 0 K, and all of this is for the undistorted structure.", "The remaining notes are on the crystal's structure and ground state.", "Another structure of this formula, one built by analogy with a form of Nb₂Te₃, in space group C2/m, lies 6 meV per atom below the crystal."]}, "run_times": {"this_property": ["r²SCAN DFPT Γ-point phonons with their ground state (10 atoms, 440 k-points): 29 min on 16 vCPUs (AMD EPYC)."]}}